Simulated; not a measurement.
{"formula": "Pd3RhTe2", "space_group": "Ibam", "property": "Bader charges", "method": {"name": "r²SCAN, with Bader's analysis of the density", "program": "our DFT code", "known_error": "In our tests on over 100 crystals, our DFT code's and VASP's mean charges of an element differed by 0.01 e in the median, and by about 0.3 e at most, in perchlorates, where our DFT code's match a calculation with all the electrons."}, "notes": ["A Bader charge is not an oxidation state: in a salt it's usually smaller, and in an alloy it also counts how the atoms share the space.", "Our own script averages the atoms' charges, and gives any maximum of the density on a bond between two like atoms of a non-metal or metalloid to those atoms.", "Electrons between the atoms, as in an electride, count as an atom's unless the density has a maximum there.", "The values leave out spin–orbit coupling."], "structure": {"cell": {"a": 5.89, "b": 12.96, "c": 5.77}, "sites": [["Pd", "4a", 0, 0, 0.25], ["Pd", "8j", 0.2495, 0.1551, 0], ["Rh", "4b", 0.5, 0, 0.25], ["Te", "8j", 0.2351, 0.3634, 0]], "relaxed_in": "r²SCAN", "starting_structure": "a calculated one from the Alexandria database"}, "values": {"mean_charges_e": {"Pd": -0.11, "Rh": -0.14, "Te": 0.24}, "mean_basin_volumes_Å3": {"Pd": 17.2, "Rh": 15.3, "Te": 21.6}}, "ground_state": {"method": "r²SCAN", "program": "our DFT code", "energy_above_hull_meV_per_atom": 87, "magnetic_order": "none"}, "run_times": {"this_property": ["Our DFT code, r²SCAN single point with Bader charges (12 atoms, 432 k-points): 19 s on 16 vCPUs (Intel Xeon)."]}}